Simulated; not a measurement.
{"formula": "MgCr3(SO4)3(SeO4)3", "space_group": "P1", "property": "relaxed structure and formation energy", "method": {"name": "r²SCAN+U (U = 1 eV on Cr)", "program": "dft", "known_error": "On oxides and halides with a U in our tests, it missed measured formation enthalpies by 0.03 eV per atom and volumes by 1% on average. Its competing phases and elements may have used any of our builds. Put on one zero, their energies agreed within 0.13 meV per atom in nine of ten, but about one magnetic run in fifty ended in another state."}, "notes": ["A learned potential took the relaxation's first steps, and DFT finished it. No distortion of lower symmetry was looked for, except any that an order of spins or orbitals brings, so the crystal may be unstable against one.", "The hull is built from a list of measured and predicted phases of these elements, in the same method. Most of those were relaxed by a learned potential and then loosely by DFT, which in a few left the potential's cell as it was.", "The energies of the metals with a U, and of O₂, F₂ and Cl₂, each have a shift that is fitted to measured formation enthalpies.", "A label such as Cr1 counts that element's sites, in the structure's order.", "Our list of phases has no other structure of this formula, so none was compared.", "The relaxed crystal is itself among the listed phases, one from the Materials Project.", "In our tests on oxides, the gap in r²SCAN with a U missed measured ones by 0.5 eV on average, and was about as often too wide as too narrow.", "r²SCAN+U can choose the wrong magnetic order, or give one to a crystal that really has none."], "caution": "Some of these results are doubtful; see the notes after them.", "structure": {"cell": {"a": 8.305, "b": 8.326, "c": 8.826, "alpha": 90.43, "beta": 117.39, "gamma": 119.89}, "sites": [["Mg", "1a", -0.0032, 0.0017, 0.002], ["Cr", "1a", 0.5822, 0.7794, 0.3637], ["Cr", "1a", 0.5949, 0.2803, 0.8879], ["Cr", "1a", 0.9932, 0.481, 0.5064], ["Se", "1a", 0.0792, 0.6675, 0.1873], ["Se", "1a", 0.0795, 0.8808, 0.692], ["Se", "1a", 0.4979, 0.5927, 0.6883], ["S", "1a", 0.5172, 0.3979, 0.186], ["S", "1a", 0.7745, 0.095, 0.182], ["S", "1a", 0.7845, 0.1688, 0.6871], ["O", "1a", 0.0099, 0.8427, 0.8381], ["O", "1a", 0.1241, 0.6341, 0.3821], ["O", "1a", 0.1581, 0.7385, 0.6772], ["O", "1a", 0.2493, 0.4699, 0.6538], ["O", "1a", 0.2811, 0.1117, 0.7463], ["O", "1a", 0.3099, 0.7593, 0.1955], ["O", "1a", 0.3361, 0.1996, 0.1379], ["O", "1a", 0.4552, 0.5348, 0.1904], ["O", "1a", 0.4852, 0.604, 0.4971], ["O", "1a", 0.5824, 0.4245, 0.0496], ["O", "1a", 0.5934, 0.4534, 0.7478], ["O", "1a", 0.5995, 0.1081, 0.0321], ["O", "1a", 0.6227, 0.1424, 0.7352], ["O", "1a", 0.6523, 0.8011, 0.8392], ["O", "1a", 0.6543, 0.009, 0.5208], ["O", "1a", 0.6629, 0.8973, 0.1939], ["O", "1a", 0.7126, 0.456, 0.3622], ["O", "1a", 0.8849, 0.8485, 0.4939], ["O", "1a", 0.8741, 0.3585, 0.6537], ["O", "1a", 0.865, 0.2321, 0.3497], ["O", "1a", 0.9085, 0.4498, 0.0314], ["O", "1a", 0.9451, 0.1353, 0.15], ["O", "1a", 0.9604, 0.1639, 0.8312], ["O", "1a", 0.9984, 0.8114, 0.1497]], "relaxed_in": "r²SCAN+U (U = 1 eV on Cr)", "before_relaxation": {"source": "a calculated one from the Materials Project", "space_group": "P1", "cell": {"a": 8.464, "b": 8.467, "c": 8.963, "alpha": 90.27, "beta": 117.41, "gamma": 119.75}, "sites": [["Mg", "1a", 0, 0, 0], ["Cr", "1a", 0.5825, 0.7794, 0.367], ["Cr", "1a", 0.5936, 0.278, 0.8875], ["Cr", "1a", 0.9931, 0.4781, 0.505], ["Se", "1a", 0.0787, 0.668, 0.1871], ["Se", "1a", 0.08, 0.8761, 0.692], ["Se", "1a", 0.4958, 0.5935, 0.6896], ["S", "1a", 0.5133, 0.3907, 0.1867], ["S", "1a", 0.7824, 0.095, 0.1854], ["S", "1a", 0.7892, 0.1694, 0.6859], ["O", "1a", 0.0207, 0.842, 0.8447], ["O", "1a", 0.1196, 0.641, 0.3828], ["O", "1a", 0.1579, 0.7338, 0.677], ["O", "1a", 0.2538, 0.4778, 0.6647], ["O", "1a", 0.2778, 0.105, 0.7367], ["O", "1a", 0.3099, 0.7583, 0.1971], ["O", "1a", 0.3333, 0.1968, 0.14], ["O", "1a", 0.4587, 0.5293, 0.2001], ["O", "1a", 0.4676, 0.6048, 0.493], ["O", "1a", 0.57, 0.4183, 0.0462], ["O", "1a", 0.5844, 0.4477, 0.7391], ["O", "1a", 0.6089, 0.1123, 0.0422], ["O", "1a", 0.6307, 0.1444, 0.7344], ["O", "1a", 0.6582, 0.8014, 0.8412], ["O", "1a", 0.6618, 0.0176, 0.5174], ["O", "1a", 0.6695, 0.9017, 0.2009], ["O", "1a", 0.7058, 0.438, 0.3559], ["O", "1a", 0.8772, 0.833, 0.4945], ["O", "1a", 0.8822, 0.3591, 0.6575], ["O", "1a", 0.8909, 0.2366, 0.354], ["O", "1a", 0.9088, 0.4514, 0.0306], ["O", "1a", 0.9395, 0.1235, 0.1434], ["O", "1a", 0.9592, 0.1579, 0.8255], ["O", "1a", 0.9995, 0.813, 0.1485]]}}, "values": {"formation_energy_eV_per_atom": -1.512, "energy_above_hull_meV_per_atom": 10, "band_gap_eV": 0.2, "gap_is_direct": false, "least_direct_gap_eV": 0.27, "density_g_per_cm3": 3.33, "volume_Å3_per_atom": 13.15, "magnetic_order": "ferromagnetic", "kind_of_order_is_decided_in_this_method": true, "net_moment_μB_per_formula_unit": 8.0, "dimensions_of_bonding": 3, "is_polar": true, "nearest_neighbours_Å": {"S–O": 1.45, "Se–O": 1.61, "Cr–O": 1.91, "Mg–O": 2.02}, "neighbours": {"Mg": "6 O at 2.02 to 2.11 Å [MgO₆ octahedron, angles 86 to 97°]", "Cr1 and Cr3": "6 O at 1.94 to 2.00 Å [CrO₆ octahedron, angles 81 to 101°]", "Cr2": "6 O (3 at 1.91 and 3 at 1.93 Å) [CrO₆ octahedron]", "Se1, Se2 and Se3": "4 O at 1.61 to 1.67 Å [SeO₄ tetrahedron, angles 102 to 115°]", "S1, S2 and S3": "4 O at 1.45 to 1.51 Å", "O1, O14 and O24": "1 Se at 1.61 to 1.62 Å and 1 Mg at 2.03 to 2.11 Å", "O2, O3, O4, O5, O6, O9, O11, O18 and O21": "1 Se at 1.63 to 1.67 Å and 1 Cr at 1.91 to 1.97 Å (Se–O–Cr 130 to 145°)", "O7, O22 and O23": "1 S at 1.45 Å and 1 Mg at 2.02 to 2.08 Å", "O8, O10, O12, O13, O15, O16, O17, O19 and O20": "1 S at 1.47 to 1.51 Å and 1 Cr at 1.93 to 2.00 Å (S–O–Cr 136 to 156°)"}, "lowest_mixture_of_other_formulas": [{"formula": "Cr2(SO4)3", "space_group": "R-3", "share_of_atoms": 0.5, "formation_energy_eV_per_atom": -1.794}, {"formula": "Cr(SeO3)2", "space_group": "P2_1/c", "share_of_atoms": 0.265, "formation_energy_eV_per_atom": -1.252, "structure_is_by_analogy": true}, {"formula": "MgSeO4", "space_group": "Cmcm", "share_of_atoms": 0.176, "formation_energy_eV_per_atom": -1.665, "structure_is_from": "the Materials Project"}, {"formula": "O2", "share_of_atoms": 0.059}], "energy_above_that_mixture_meV_per_atom": 10}, "notes_on_the_results": {"notes": ["Through its 6 O, Mg shares corners with 3 Se and 3 S. Through its 6 O, each Cr shares corners with 3 Se and 3 S. Through its 4 O, each Se shares corners with 1 Mg and 3 Cr. Through its 4 O, each S shares corners with 1 Mg and 3 Cr.", "The formation energy is relative to hcp Mg, Cr's fitted energy, trigonal Se, orthorhombic S₈ and O₂'s fitted energy.", "Occupations of the d shells' natural orbitals, out of 1 for each spin, with U = 1 eV on Cr: Cr1, majority 0.97, 0.96 × 2, 0.28, 0.27 and minority 0.22, 0.21, 0.09, 0.08 × 2; Cr2, majority 0.97 × 2, 0.53, 0.36, 0.35 and minority 0.29, 0.27, 0.16, 0.12, 0.11; Cr3, majority 0.97 × 2, 0.93, 0.28 × 2 and minority 0.22 × 2, 0.09 × 3.", "The electrons with a U may settle in several states, and this is the lowest that a search found in this cell.", "The band gap is indirect, from a point near k = (0.35, 0.25, −0.41) to Γ. Both edges of the gap belong to the majority spin. The least direct gap within one spin lies at a point near k = (0.29, 0.16, −0.25). Here k is in the reciprocal axes of the conventional cell."]}, "run_times": {"relaxation_and_ground_state": ["The learned potential PET-OMat, first guess at the structure, which DFT may not use (34 atoms): 34 s on 4 vCPUs (AMD EPYC).", "r²SCAN+U single point, 57 runs: from 23 s (34 atoms, 3×3×3 k-mesh, spin-polarised, light settings) to 4.3 min (68 atoms, 72 k-points, spin-polarised) on 16 vCPUs (AMD EPYC), summing to 59 min.", "r²SCAN+U search for the lowest filling of the orbitals, 2 runs (34 atoms, 8 k-points, spin-polarised, light settings): 54 s to 4.4 min each on 4 vCPUs (AMD EPYC).", "r²SCAN+U relaxation, 4 runs (spin-polarised): from 2.3 min (68 atoms, 24 k-points, 8 steps) to 6.0 min (34 atoms, 108 k-points, 14 steps) on 16 vCPUs (AMD EPYC), summing to 14 min.", "r²SCAN+U single point with band energies, 2 runs (34 atoms, 144 k-points, spin-polarised): 2.9 min (bands at 60 k-points) and 4.6 min (bands at 199 k-points) on 16 vCPUs (AMD EPYC).", "Together these used 22 vCPU-hours."]}}